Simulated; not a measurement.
{"formula": "Ca2ZnSi2O7", "space_group": "P-42_1m", "property": "relaxed structure and ground state", "method": {"name": "r²SCAN+rVV10", "program": "dft", "in_general": "The crystal is relaxed with density functional theory in a plane-wave PAW code, using r²SCAN+rVV10, with spin. That is r²SCAN, a meta-GGA functional, with the nonlocal rVV10 term for dispersion forces. DFT starts from a learned potential's guess (PET-MAD or PET-OMat) where that lies near the starting structure, and from the starting structure too where the guess goes far. A few collinear magnetic orders are tried wherever a moment survives, and the relaxation keeps the starting symmetry unless such an order lowers it. All this is at 0 K, for perfectly ordered crystals, without zero-point energy, spin–orbit coupling or a Hubbard U."}, "structure": {"cell": {"a": 7.782, "c": 4.971}, "sites": [["Ca", "4e", 0.1673, 0.6673, 0.4965], ["Zn", "2a", 0, 0, 0], ["Si", "4e", 0.3587, 0.8587, 0.0663], ["O", "2c", 0, 0.5, 0.8162], ["O", "4e", 0.3584, 0.8584, 0.745], ["O", "8f", 0.0822, 0.1847, 0.778]], "relaxed_in": "r²SCAN+rVV10", "starting_structure": "a measured one from the Crystallography Open Database", "before_relaxation": {"space_group": "P-42_1m", "cell": {"a": 7.828, "c": 5.014}, "sites": [["Ca", "4e", 0.1678, 0.6678, 0.4939], ["Zn", "2a", 0, 0, 0], ["Si", "4e", 0.3607, 0.8607, 0.0606], ["O", "2c", 0, 0.5, 0.8229], ["O", "4e", 0.36, 0.86, 0.7449], ["O", "8f", 0.0818, 0.1885, 0.7847]]}}, "values": {"volume_Å3_per_atom": 12.54, "density_g_per_cm3": 3.46, "formation_energy_eV_per_atom": -3.038, "cohesive_energy_eV_per_atom": 6.01, "band_gap_eV": 4.68, "least_direct_gap_eV": 4.94, "magnetic_order": "none"}, "measured": ["Measured at an unlisted temperature: a = 7.828 Å and c = 5.014 Å (Louisnathan, Zeitschrift für Kristallographie 130, 427, 1969; COD 9008187). The relaxed volume is 2.0% smaller. In the measured cell, the relaxed fractional coordinates put every atom within 0.05 Å of its measured place."], "notes_on_the_results": {"notes": ["Relaxed Ca₂ZnSi₂O₇: space group P-42_1m, 24 atoms in the primitive cell, 12.54 Å³ per atom, 3.46 g/cm³", "Neighbours: Ca has 8 O at 2.38 to 2.69 Å. Zn has 4 O at 1.92 Å [ZnO₄ tetrahedron]. Si has 4 O (1 at 1.60, 2 at 1.63 and 1 at 1.66 Å) [SiO₄ tetrahedron, angles 101 to 118°]. O1 has 2 Si at 1.66 Å (139° apart) and 2 Ca at 2.43 Å. O2 has 1 Si at 1.60 Å and 3 Ca (1 at 2.44 and 2 at 2.69 Å). O3 has 1 Si at 1.63 Å, 1 Zn at 1.92 Å (Si–O–Zn 116°) and 2 Ca at 2.38 and 2.66 Å. The shortest Ca–Si distance is 3.00 Å, Zn–Si 3.02 Å, Si–Si 3.11 Å, Ca–Ca 3.68 Å and Ca–Zn 3.81 Å.", "Formation energy: −3.038 eV per atom, from fcc Ca (space group Fm-3m), hcp Zn (space group P6_3/mmc), Si (space group Fd-3m) and O₂ molecules.", "Magnetism: no moments survive from a start with parallel spins.", "Band gap (r²SCAN+rVV10): 4.68 eV, indirect, from Z to Γ. The least direct gap is 4.94 eV, at Γ."]}, "run_times": {"this_calculation": ["The learned potential PET-MAD, first guess at the structure, which DFT may not use (24 atoms): 10 s on 4 vCPUs (Intel Xeon).", "r²SCAN+rVV10 single point, 2 runs (24 atoms): 19 s (45 k-points, spin-polarised) and 20 s (128 k-points) on 4 vCPUs.", "r²SCAN+rVV10 relaxation (24 atoms, 45 k-points, 6 steps): 10 s on 16 vCPUs (Intel Xeon).", "r²SCAN+rVV10 single point with band energies (24 atoms, 45 k-points, bands at 43 k-points): 9 s on 16 vCPUs (AMD EPYC).", "r²SCAN+rVV10 single point with band energies, 2 runs (24 atoms, 45 k-points): 15 s (bands at 7 k-points) and 21 s (bands at 13 k-points) on 4 vCPUs (AMD EPYC).", "Together these used 11 vCPU-minutes."]}}